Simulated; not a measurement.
{"guest": "B", "face": "Al₃Sc(111)", "about": "B on the face and between the atoms under it. That bears on whether it gathers at the face of a growing film of Al3Sc, or is buried in it. The face was cut from the crystal with a = 4.09 Å, with Al and Sc outermost.", "coverage": "1 B atom in the cell, or 1.1 on each nm²", "method": "Plane-wave PAW DFT in VASP 6.6.1, with its usual datasets at 450 eV. rev-vdW-DF2 made the structures, from the proposals of the learned potential PET-MAD. RPBE, BEEF-vdW and r²SCAN+rVV10 are single points on those, with all lengths scaled to each one's own lattice. The face is an ideal one, in a small cell with no other defect, and energies are electronic unless they say otherwise. The slab is Al54Sc18, 12.0 Å thick with its lowest 24 atoms held, in a cell of 0.87 nm² by 25.3 Å. Its k-mesh is 2×2 shifted for structures and 4×4 shifted for energies, which are extrapolated from a Gaussian smearing of 0.2 eV, and have a dipole correction. The slab's runs have no spin, and each state was tested for a magnet from one start in rev-vdW-DF2. Against rev-vdW-DF2's, lengths are +1.1% in RPBE, +0.1% in BEEF-vdW, -0.3% in r²SCAN+rVV10. A depth is measured from the surface that a ball of radius 4 Å traces as it rolls over the film's nuclei. An atom is on the face where that is negative, shallow down to 2.15 Å, and deep from there to 4.3 Å.", "search": "PET-MAD relaxed 144 starts of the atom, on the face and under it, and found 10 minima that leave the other atoms on their sites. DFT relaxed the lowest few of each zone. A zone's state is the lowest that ended there. Any structure in which whole planes of the film had slid was set aside, even if lower, since these values are for the unfaulted film. PET-MAD then tried 21 bands between near minima, and 48 pushes of the atom. A top is the highest saddle that DFT converged on the lowest route that was found between two states, and was followed down on both sides. A route may begin at any site on the face whose depth is less than −0.8 Å, since moves along the face are taken to be easier. A lower state or route may exist, and a hop this near the face needn't have the bulk's barrier. Last, as a test, each buried state with a film atom over 0.6 Å off its clean site was shaken at random, by about 0.08 Å an atom, and relaxed again. One such shake can miss an unstable state.", "known_errors": ["Our check against measurements, mostly quoted ones, had only lone atoms in pure metals, with no halogen and only two on a lattice site. It added the interstitials' zero-point energies. For the deepest H's energy against the enthalpy of solution in the bulk, in 14 cases (H), rev-vdW-DF2 was off by a mean 0.11 eV (24% of their mean size), and by 21% in the changes between them, which met our mark. The first figure is 42% in RPBE, 52% in BEEF-vdW and 23% in r²SCAN+rVV10. For the face's state against the deepest, beside the enthalpy of segregation, in 15 cases (C, S, Si and H), rev-vdW-DF2 was off by a mean 0.29 eV (23% of their mean size), and by 56% in the changes between them, which missed our mark. The first figure is 25% in RPBE, 25% in BEEF-vdW and 30% in r²SCAN+rVV10. Those on a lattice site were off by 0.70 eV (50%) and 0.75 eV (79%), against measurements that we had marked beforehand as weak.", "For the barriers against measured ones, most of which are of diffusion in the bulk and were set beside the inner hop's, in 15 cases (C, H, N and O), rev-vdW-DF2 was off by a mean 0.24 eV (18% of their mean size), and by 34% in the changes between them, which missed our mark. The first figure is 17% in RPBE, 19% in BEEF-vdW and 19% in r²SCAN+rVV10.", "In random samples, the differences between a case's states and tops moved by a mean 0.01 eV (1% of their mean size) and at most 0.10 eV, in 174 cases, with two more k-points each way in rev-vdW-DF2. Lone atoms' formation energies then moved by a mean 0.01 eV (1% of their mean size) and at most 0.14 eV, in 171 cases. The Bader charges' grid wasn't tested.", "Our DFT code, a second code with its own datasets, differed on the energies between states and tops by a mean 0.02 eV (1% of their mean size) and at most 0.14 eV, in 122 cases, and in r²SCAN+rVV10 by a mean 0.02 eV (1% of their mean size) and at most 0.15 eV, in 122 cases. It didn't repeat the formation energies.", "On lattice sites, a larger slab moved those differences in rev-vdW-DF2 by a mean 0.11 eV (13% of their mean size) and at most 0.53 eV, in 18 cases, and the formation energies by a mean 0.09 eV (5% of their mean size) and at most 0.59 eV, in 20 cases.", "Between the atoms, a larger slab moved those differences in rev-vdW-DF2 by a mean 0.08 eV (4% of their mean size) and at most 0.37 eV, in 9 cases, and the formation energies by a mean 0.05 eV (4% of their mean size) and at most 0.20 eV, in 9 cases.", "With three times the starts, on the same potential, 1 of 119 states and 1 of 15 tops were new or over 0.05 eV lower."], "states": {"on the face": {"formation_energy_eV": {"from": "BH3 less 3/2 H2, in the gas", "rev-vdW-DF2": -0.37, "RPBE": -0.16, "BEEF-vdW": -0.2, "r²SCAN+rVV10": -0.44, "range": "0.28 eV, 96% of their mean size", "signs": "agree"}, "in_rev-vdW-DF2": {"depth_Å": -0.85, "height_over_the_clean_face's_outermost_atoms_Å": 0.2, "nearest_neighbours_Å": {"Al": [2.08, 2.08, 2.08]}, "bader_charge_e": -2.26, "largest_move_of_a_film_atom_Å": 0.4, "strain_energy_of_the_film_without_its_guests_on_the_structures_mesh_eV": 0.63, "wavenumbers_cm-1": "266 529 541", "it_and_its_neighbours_Å": "B 0.00 0.00 0.20; Al 1.03 1.79 -0.06; Al 1.02 -1.79 -0.09; Al -2.06 -0.02 -0.10"}}, "shallow": {"formation_energy_eV": {"from": "BH3 less 3/2 H2, in the gas", "rev-vdW-DF2": -0.45, "RPBE": -0.14, "BEEF-vdW": -0.24, "r²SCAN+rVV10": -0.45, "range": "0.31 eV, 97% of their mean size", "signs": "agree"}, "energy_over_that_on_the_face_eV": {"rev-vdW-DF2": -0.08, "RPBE": 0.02, "BEEF-vdW": -0.04, "r²SCAN+rVV10": -0.01, "range": "0.10 eV, of values near zero", "signs": "too near zero to tell"}, "in_rev-vdW-DF2": {"depth_Å": 0.58, "height_over_the_clean_face's_outermost_atoms_Å": -0.74, "nearest_neighbours_Å": {"Al": [2.14, 2.32, 2.32, 2.44, 2.44]}, "bader_charge_e": -2.51, "largest_move_of_a_film_atom_Å": 1.29, "strain_energy_of_the_film_without_its_guests_on_the_structures_mesh_eV": 1.11, "wavenumbers_cm-1": "270 274 518", "it_and_its_neighbours_Å": "B 0.00 0.00 -0.74; Al -0.73 -1.27 0.81; Al 1.40 -0.36 -2.56; Al -1.01 1.04 -2.56; Al 2.13 1.02 -0.16; Al -0.18 2.36 -0.16"}}, "deep": {"formation_energy_eV": {"from": "BH3 less 3/2 H2, in the gas", "rev-vdW-DF2": 0.05, "RPBE": 0.33, "BEEF-vdW": 0.29, "r²SCAN+rVV10": 0.09, "range": "0.28 eV, 147% of their mean size", "signs": "agree"}, "energy_over_that_on_the_face_eV": {"rev-vdW-DF2": 0.41, "RPBE": 0.49, "BEEF-vdW": 0.48, "r²SCAN+rVV10": 0.53, "range": "0.12 eV, 25% of their mean size", "signs": "agree"}, "in_rev-vdW-DF2": {"depth_Å": 2.57, "height_over_the_clean_face's_outermost_atoms_Å": -3.01, "nearest_neighbours_Å": {"Al": [2.14, 2.37, 2.37, 2.38, 2.38]}, "bader_charge_e": -2.56, "largest_move_of_a_film_atom_Å": 1.33, "strain_energy_of_the_film_without_its_guests_on_the_structures_mesh_eV": 1.37, "wavenumbers_cm-1": "282 312 513", "it_and_its_neighbours_Å": "B 0.00 0.00 -3.01; Al -0.86 -1.48 -1.73; Al -0.29 2.32 -2.62; Al 2.16 0.91 -2.62; Al -1.08 0.92 -4.92; Al 1.33 -0.47 -4.92"}}}, "barriers": {"rates": "By transition-state theory for one atom, at kT/h over the highest in free energy of the top and the two states, with no tunnelling or count of equivalent paths. Only that atom vibrates, harmonically and as in rev-vdW-DF2, with modes under 50 cm⁻¹ raised to that. At a top it has the two modes across its own motion.", "°C": [200, 300, 400], "from the face to the shallow state": {"route": "PET-MAD's route has 1 saddle.", "inward": {"barrier_eV": {"rev-vdW-DF2": 0.63, "RPBE": 0.82, "BEEF-vdW": 0.74, "r²SCAN+rVV10": 0.9, "range": "0.27 eV, 35% of their mean size"}, "rev-vdW-DF2_zero_point_change_to_the_top_eV": -0.04, "rev-vdW-DF2_prefactor_at_300_°C_per_s": "1.5e+13", "log10_rate_constant_per_s": {"rev-vdW-DF2": [6.8, 8.0, 8.8], "RPBE": [4.8, 6.3, 7.4], "BEEF-vdW": [5.7, 7.0, 8.0], "r²SCAN+rVV10": [3.9, 5.6, 6.8], "range": [2.9, 2.4, 2.0]}}, "outward": {"barrier_eV": {"rev-vdW-DF2": 0.71, "RPBE": 0.79, "BEEF-vdW": 0.78, "r²SCAN+rVV10": 0.91, "range": "0.20 eV, 25% of their mean size"}, "rev-vdW-DF2_zero_point_change_to_the_top_eV": -0.02, "rev-vdW-DF2_prefactor_at_300_°C_per_s": "1.0e+13", "log10_rate_constant_per_s": {"rev-vdW-DF2": [5.7, 7.0, 7.9], "RPBE": [4.7, 6.2, 7.3], "BEEF-vdW": [4.9, 6.4, 7.4], "r²SCAN+rVV10": [3.5, 5.2, 6.4], "range": [2.2, 1.8, 1.5]}}, "top_in_rev-vdW-DF2": {"depth_Å": 1.01, "height_over_the_clean_face's_outermost_atoms_Å": -0.85, "nearest_neighbours_Å": {"Al": [2.1, 2.41, 2.43], "Sc": [2.35]}, "bader_charge_e": -2.05, "largest_move_of_a_film_atom_Å": 1.27, "strain_energy_of_the_film_without_its_guests_on_the_structures_mesh_eV": 1.09, "wavenumbers_cm-1": "130 571", "it_and_its_neighbours_Å": "B 0.00 0.00 -0.85; Al 0.47 0.76 1.05; Sc -0.74 -1.32 -2.65; Al -0.68 1.57 -2.55; Al 1.73 0.18 -2.54"}, "minima_on_its_two_sides_in_rev-vdW-DF2": {"outer": {"is": "on the face", "depth_Å": -0.85, "eV_against_the_top_on_the_structures_mesh": -0.64}, "inner": {"is": "shallow", "depth_Å": 0.61, "eV_against_the_top_on_the_structures_mesh": -0.71}}}, "from the shallow state to the deep state": {"route": "PET-MAD's route has 3 saddles, of which DFT tried the highest 1. DFT tried the tops of 3 routes.", "inward": {"barrier_eV": {"rev-vdW-DF2": 1.8, "RPBE": 1.76, "BEEF-vdW": 1.9, "r²SCAN+rVV10": 2.14, "range": "0.38 eV, 20% of their mean size"}, "rev-vdW-DF2_zero_point_change_to_the_top_eV": 0.01, "rev-vdW-DF2_prefactor_at_300_°C_per_s": "3.4e+12", "log10_rate_constant_per_s": {"rev-vdW-DF2": [-6.8, -3.4, -1.1], "RPBE": [-6.3, -3.0, -0.7], "BEEF-vdW": [-7.8, -4.3, -1.8], "r²SCAN+rVV10": [-10.4, -6.4, -3.6], "range": [4.1, 3.4, 2.9]}}, "outward": {"barrier_eV": {"rev-vdW-DF2": 1.31, "RPBE": 1.29, "BEEF-vdW": 1.38, "r²SCAN+rVV10": 1.59, "range": "0.30 eV, 22% of their mean size"}, "rev-vdW-DF2_zero_point_change_to_the_top_eV": 0.01, "rev-vdW-DF2_prefactor_at_300_°C_per_s": "3.9e+12", "log10_rate_constant_per_s": {"rev-vdW-DF2": [-1.5, 0.9, 2.7], "RPBE": [-1.2, 1.2, 2.9], "BEEF-vdW": [-2.2, 0.4, 2.2], "r²SCAN+rVV10": [-4.5, -1.5, 0.6], "range": [3.3, 2.7, 2.3]}}, "top_in_rev-vdW-DF2": {"depth_Å": 1.74, "height_over_the_clean_face's_outermost_atoms_Å": -2.14, "nearest_neighbours_Å": {"Al": [1.98, 1.98], "Sc": [2.25, 2.27]}, "bader_charge_e": -2.4, "largest_move_of_a_film_atom_Å": 0.53, "strain_energy_of_the_film_without_its_guests_on_the_structures_mesh_eV": 1.06, "wavenumbers_cm-1": "500 793", "it_and_its_neighbours_Å": "B 0.00 0.00 -2.14; Al -1.86 -0.62 -2.41; Al 1.53 1.25 -2.33; Sc 1.11 -1.91 -2.57; Sc -0.60 1.05 -0.23"}, "minima_on_its_two_sides_in_rev-vdW-DF2": {"outer": {"is": "shallow", "depth_Å": 0.79, "eV_against_the_top_on_the_structures_mesh": -1.57}, "inner": {"is": "deep", "depth_Å": 2.59, "eV_against_the_top_on_the_structures_mesh": -1.37}}}}, "notes_on_the_results": {"doubts": ["The shallow state has one of the film's atoms 1.3 Å off its site, so its energy includes that rearrangement.", "The deep state has one of the film's atoms 1.3 Å off its site, so its energy includes that rearrangement."]}, "run_times": ["rev-vdW-DF2 single points on a crystal at several volumes in VASP (4 atoms): 396 s on 16 vCPUs (AMD EPYC).", "RPBE single points on a crystal at several volumes in VASP (4 atoms): 30 s on 16 vCPUs (AMD EPYC).", "BEEF-vdW single points on a crystal at several volumes in VASP (4 atoms): 408 s on 16 vCPUs (AMD EPYC).", "r²SCAN+rVV10 single points on a crystal at several volumes in VASP (4 atoms): 170 s on 16 vCPUs (AMD EPYC).", "a search with the learned potential PET-MAD, 6 runs (72 to 73 atoms): 17 to 1,372 s each on 16 vCPUs (AMD EPYC, Intel Xeon).", "rev-vdW-DF2 relaxation of a slab in VASP, with the learned potential PET-MAD choosing the steps, 13 runs (72 to 73 atoms): 207 to 1,290 s each on 16 vCPUs (AMD EPYC).", "rev-vdW-DF2 single point on a slab in VASP, with Bader's charges by critic2, 6 runs (72 to 73 atoms): 518 to 843 s each on 16 vCPUs (AMD EPYC).", "RPBE, BEEF-vdW and r²SCAN+rVV10 single points on a slab in VASP, 6 runs (72 to 73 atoms): 2,478 to 4,515 s each on 16 vCPUs (AMD EPYC, Intel Xeon).", "rev-vdW-DF2 test for spin in VASP (72 atoms): 769 s on 16 vCPUs (AMD EPYC).", "rev-vdW-DF2 test for spin, force constants of a guest, and single point without it in VASP, 5 runs (73 atoms): 1,827 to 3,493 s each on 16 vCPUs (AMD EPYC, Intel Xeon).", "rev-vdW-DF2 search for a saddle in VASP, with the learned potential PET-MAD choosing the steps, 4 runs (73 atoms): 585 to 1,362 s each on 16 vCPUs (AMD EPYC, Intel Xeon).", "rev-vdW-DF2 relaxations from a saddle's two sides in VASP, with the learned potential PET-MAD choosing the steps, 2 runs (73 atoms): 1,635 to 2,834 s each on 16 vCPUs (AMD EPYC).", "rev-vdW-DF2 band between two minima in VASP, with the learned potential PET-MAD choosing the steps (73 atoms): 3,808 s on 32 vCPUs (Intel Xeon).", "rev-vdW-DF2 relaxation of a molecule, and its single points in four functionals, in VASP, 2 runs (2 to 4 atoms): 132 to 462 s each on 16 vCPUs (AMD EPYC)."]}